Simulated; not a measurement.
{"material": "amorphous Ba₀.₈Al₀.₂O₁.₁ on 4H-SiC", "family": "amorphous insulators on GaN and silicon carbide", "design": {"channel": "4H-SiC", "host": "Ba", "guest": "Al", "share": 0.2, "nitrogen": 0}, "what": "one cell of amorphous Ba₀.₈Al₀.₂O₁.₁", "formula": "Al10Ba40O55", "method": "Quenched from the melt with the learned potential PET-MAD, which also gave the vibrations, and relaxed with its cell in r²SCAN (our DFT code). The gap with vibrations is from one snapshot, so its difference from the gap at rest is noisy. A gap is at Γ. It passes over one filled level for every 20 anions, and up to as many empty ones that are spread over fewer than ten atoms. Our DFT code is version 0.2.0, and VASP is version 6.6.1, in our patched build r10. PET-MAD gives forces in two ways, as the gradient of its energy and by a quicker direct prediction, which needn't agree with it. This cell was quenched with the gradient, and the glasses in the method's own check against measurements with the direct forces. The optical permittivity is from r²SCAN in VASP.", "check_against_measurements": {"summary": "Barriers for holes were compared with 18 photoemission values from three groups, mostly of simple oxides on GaN. A change of insulator within one group's values was 0.63 eV off, against 1.03 eV for predicting no change, but among the metal oxides alone it was hardly better than predicting no change. Barriers for electrons failed the same check (1.6 eV off, no better than no change), and oxynitrides, the interface's own dipole and the other properties are unchecked.", "properties": {"barrier for holes": {"bar": "missed, with an error in a change of 0.63 eV, where 0.5 was allowed and predicting no change gives 1.03", "least_change_taken_as_resolved": "0.65 eV"}}, "failed": {"barrier for electrons": "an error in a change of 1.63 eV, against a bar of 0.50 and 1.60 for predicting no change"}}, "known_limit": "Against 12 measured cases on GaN and SiC, ten of this method's conduction edges were within about 0.8 eV, as often high as low. MgO's was about 3 eV too low, and that of an oxide of Al and Ti 1.5 eV too high. So a change in the barrier for electrons between insulators was no better than predicting none.", "caveats": ["By our own rule, a cell is partly crystallised if its cations' strongest Bragg peak is over half a perfect crystal's. Glassy ones have 0.15 to 0.4 of it, and some lie between.", "The hybrid's gaps of these glasses can miss those of real films by about 2 eV either way. Silica's is 9.9 eV against a measured 8.9 (Afanas'ev and Stesmans, 2000), and MgO's barriers on GaN are 2.3 eV for holes and 0.1 for electrons, against a measured 1.2 and 2.8 (Supardan and colleagues, 2019)."], "quench_ps": 14.4, "partly_crystallised": false, "density_g_cm3": 5.019, "optical_permittivity_zz": 3.458, "gap_ev": {"r2scan": 2.833, "hse06": 3.708, "dielectric_dependent_pbe0": 4.752, "dielectric_dependent_pbe0_with_vibrations": 4.674}, "cations": {"Al": {"anions_around": 4.0, "median_bond_angstrom": 1.775}, "Ba": {"anions_around": 5.35, "median_bond_angstrom": 2.697}}, "largest_force_left_ev_angstrom": 0.03, "structure_from_learned_potential": {"lattice_angstrom": [[13.016, 0.0, 0.0], [0.0, 13.016, 0.0], [0.0, 0.0, 13.016]], "sites_fractional": [["Al", 0.7629, 0.9032, 0.0112], ["O", 0.8845, 0.4053, 0.474], ["O", 0.5619, 0.8214, 0.6783], ["Al", 0.0513, 0.6792, 0.3863], ["Ba", 0.7409, 0.8145, 0.2614], ["O", 0.4468, 0.5532, 0.6534], ["O", 0.764, 0.0318, 0.9684], ["Ba", 0.7275, 0.4452, 0.0456], ["O", 0.6531, 0.881, 0.0909], ["O", 0.2511, 0.604, 0.8609], ["O", 0.6619, 0.6896, 0.3824], ["O", 0.6732, 0.5689, 0.6063], ["O", 0.082, 0.9427, 0.5825], ["O", 0.9795, 0.0893, 0.7027], ["Ba", 0.9197, 0.8745, 0.4785], ["Al", 0.0332, 0.0678, 0.5797], ["Ba", 0.1487, 0.5874, 0.163], ["Ba", 0.3693, 0.5283, 0.0043], ["Al", 0.6094, 0.2344, 0.3931], ["Ba", 0.9169, 0.4429, 0.7985], ["O", 0.9016, 0.3039, 0.9475], ["Al", 0.6296, 0.206, 0.6571], ["Ba", 0.9715, 0.0621, 0.038], ["Ba", 0.4412, 0.2399, 0.8769], ["Ba", 0.5227, 0.6819, 0.5169], ["Ba", 0.2477, 0.8808, 0.5106], ["O", 0.3502, 0.253, 0.0634], ["Ba", 0.2992, 0.4576, 0.7215], ["O", 0.1299, 0.5722, 0.3581], ["O", 0.129, 0.9966, 0.9411], ["O", 0.0767, 0.4682, 0.9186], ["O", 0.9964, 0.0393, 0.2253], ["Ba", 0.7429, 0.2078, 0.8917], ["Ba", 0.8931, 0.6898, 0.9779], ["O", 0.0384, 0.3223, 0.6771], ["Ba", 0.8129, 0.5962, 0.4781], ["O", 0.4295, 0.4322, 0.8632], ["O", 0.7484, 0.5525, 0.8882], ["O", 0.4619, 0.5316, 0.3943], ["Ba", 0.9796, 0.3647, 0.1176], ["Al", 0.8335, 0.3712, 0.3529], ["O", 0.7414, 0.8252, 0.9008], ["Al", 0.2471, 0.2929, 0.1455], ["Ba", 0.7225, 0.7163, 0.7287], ["Ba", 0.8142, 0.0965, 0.3194], ["Ba", 0.2121, 0.8027, 0.9314], ["O", 0.9612, 0.5615, 0.1192], ["Ba", 0.6191, 0.692, 0.0078], ["O", 0.2372, 0.2323, 0.7391], ["O", 0.4811, 0.2806, 0.4026], ["Ba", 0.0781, 0.1746, 0.3346], ["Ba", 0.18, 0.0219, 0.7568], ["Ba", 0.1061, 0.2786, 0.8883], ["Ba", 0.3024, 0.4281, 0.3685], ["O", 0.8632, 0.8228, 0.6597], ["O", 0.2193, 0.7676, 0.1203], ["O", 0.9965, 0.6675, 0.5094], ["O", 0.7646, 0.6426, 0.1509], ["O", 0.9086, 0.2787, 0.2896], ["O", 0.5521, 0.5148, 0.0972], ["O", 0.4383, 0.7471, 0.9591], ["O", 0.1315, 0.2461, 0.0893], ["O", 0.9447, 0.0886, 0.4796], ["O", 0.5095, 0.2654, 0.6793], ["O", 0.8284, 0.4859, 0.2792], ["O", 0.4094, 0.9784, 0.1754], ["O", 0.0829, 0.5552, 0.7206], ["Ba", 0.5504, 0.4229, 0.5306], ["Ba", 0.3696, 0.191, 0.5667], ["O", 0.7203, 0.2951, 0.7089], ["Ba", 0.4982, 0.3261, 0.1613], ["Ba", 0.5576, 0.939, 0.8406], ["Ba", 0.6203, 0.5356, 0.2824], ["O", 0.6103, 0.274, 0.0133], ["Ba", 0.0642, 0.4782, 0.5368], ["Ba", 0.5984, 0.4623, 0.7722], ["O", 0.1405, 0.1502, 0.5607], ["O", 0.2494, 0.8383, 0.7093], ["O", 0.6444, 0.1869, 0.5193], ["O", 0.2252, 0.349, 0.551], ["O", 0.8811, 0.8735, 0.0713], ["O", 0.6996, 0.3351, 0.3667], ["O", 0.6065, 0.1464, 0.2891], ["Al", 0.1533, 0.2649, 0.6337], ["Ba", 0.8331, 0.9793, 0.7599], ["O", 0.6513, 0.0831, 0.7141], ["O", 0.4398, 0.0515, 0.9367], ["Ba", 0.3952, 0.7183, 0.7615], ["O", 0.262, 0.2352, 0.2688], ["Ba", 0.2851, 0.0634, 0.051], ["O", 0.2633, 0.4274, 0.1635], ["Ba", 0.403, 0.1001, 0.3215], ["Ba", 0.0525, 0.8555, 0.1999], ["Ba", 0.6018, 0.9727, 0.5345], ["Al", 0.1188, 0.5779, 0.8505], ["O", 0.0572, 0.6958, 0.8826], ["O", 0.3979, 0.0098, 0.4928], ["O", 0.1072, 0.8016, 0.3758], ["O", 0.9374, 0.6874, 0.2992], ["Al", 0.8751, 0.5962, 0.2157], ["Ba", 0.0544, 0.7528, 0.6821], ["O", 0.7486, 0.9411, 0.4096], ["Ba", 0.5751, 0.0615, 0.0969], ["Ba", 0.4035, 0.7975, 0.1527], ["Ba", 0.8693, 0.2463, 0.587]]}, "structure_after_r2scan": {"lattice_angstrom": [[12.458, -0.151, -0.164], [-0.151, 13.514, 0.179], [-0.164, 0.179, 13.061]], "sites_fractional": [["Al", 0.76, 0.8988, 0.012], ["O", 0.8861, 0.4104, 0.4672], ["O", 0.5594, 0.8192, 0.6719], ["Al", 0.0497, 0.686, 0.3954], ["Ba", 0.7467, 0.8097, 0.258], ["O", 0.448, 0.5525, 0.6515], ["O", 0.7656, 0.0258, 0.9711], ["Ba", 0.7277, 0.4403, 0.0404], ["O", 0.6452, 0.8775, 0.09], ["O", 0.264, 0.6053, 0.8685], ["O", 0.6502, 0.685, 0.3687], ["O", 0.6793, 0.5724, 0.605], ["O", 0.091, 0.9565, 0.5853], ["O", 0.9916, 0.0941, 0.7097], ["Ba", 0.9211, 0.8823, 0.4814], ["Al", 0.0339, 0.0734, 0.5834], ["Ba", 0.167, 0.5978, 0.1887], ["Ba", 0.345, 0.4854, 0.0029], ["Al", 0.6067, 0.2425, 0.393], ["Ba", 0.9132, 0.4497, 0.7926], ["O", 0.8881, 0.3279, 0.9437], ["Al", 0.6365, 0.2097, 0.6551], ["Ba", 0.973, 0.0588, 0.0502], ["Ba", 0.4355, 0.2375, 0.8661], ["Ba", 0.5161, 0.6723, 0.5092], ["Ba", 0.2532, 0.8794, 0.5237], ["O", 0.3297, 0.2733, 0.0442], ["Ba", 0.2954, 0.4569, 0.7179], ["O", 0.1343, 0.5863, 0.3748], ["O", 0.1303, 0.9872, 0.9493], ["O", 0.0969, 0.4592, 0.9096], ["O", 0.993, 0.0308, 0.2384], ["Ba", 0.7446, 0.2045, 0.8893], ["Ba", 0.8943, 0.695, 0.9803], ["O", 0.0427, 0.329, 0.6804], ["Ba", 0.8083, 0.5913, 0.4664], ["O", 0.432, 0.4229, 0.8575], ["O", 0.7416, 0.5629, 0.8887], ["O", 0.4573, 0.5181, 0.3936], ["Ba", 0.9926, 0.3793, 0.1158], ["Al", 0.8342, 0.3746, 0.3461], ["O", 0.7356, 0.8256, 0.9019], ["Al", 0.2295, 0.2824, 0.1385], ["Ba", 0.7231, 0.7217, 0.726], ["Ba", 0.8053, 0.0948, 0.3265], ["Ba", 0.2179, 0.7964, 0.9378], ["O", 0.9763, 0.573, 0.1204], ["Ba", 0.6123, 0.68, 0.0023], ["O", 0.2401, 0.227, 0.7395], ["O", 0.4719, 0.2787, 0.4072], ["Ba", 0.0755, 0.1724, 0.3338], ["Ba", 0.1844, 0.0194, 0.7667], ["Ba", 0.1002, 0.2757, 0.8829], ["Ba", 0.3024, 0.4031, 0.3681], ["O", 0.8648, 0.8372, 0.6643], ["O", 0.2302, 0.7723, 0.1296], ["O", 0.9878, 0.671, 0.5145], ["O", 0.7637, 0.6412, 0.1449], ["O", 0.9081, 0.2808, 0.2922], ["O", 0.5387, 0.5001, 0.0932], ["O", 0.4445, 0.7796, 0.9448], ["O", 0.1107, 0.2249, 0.0874], ["O", 0.9322, 0.0856, 0.4885], ["O", 0.5128, 0.266, 0.6759], ["O", 0.8328, 0.4827, 0.2648], ["O", 0.4153, 0.9875, 0.1769], ["O", 0.0938, 0.5593, 0.7173], ["Ba", 0.5546, 0.4194, 0.53], ["Ba", 0.3689, 0.1861, 0.5675], ["O", 0.7315, 0.298, 0.7076], ["Ba", 0.5005, 0.3103, 0.1576], ["Ba", 0.5446, 0.9297, 0.8496], ["Ba", 0.6129, 0.5328, 0.2726], ["O", 0.6146, 0.2661, 0.0153], ["Ba", 0.0695, 0.4851, 0.5374], ["Ba", 0.6021, 0.4658, 0.7684], ["O", 0.1323, 0.1658, 0.5528], ["O", 0.2486, 0.8376, 0.7218], ["O", 0.6516, 0.1968, 0.5174], ["O", 0.2313, 0.35, 0.5526], ["O", 0.8815, 0.8682, 0.0766], ["O", 0.6916, 0.3467, 0.3607], ["O", 0.6027, 0.1602, 0.2896], ["Al", 0.1544, 0.2676, 0.6342], ["Ba", 0.8363, 0.9838, 0.7662], ["O", 0.6587, 0.0908, 0.7126], ["O", 0.4441, 0.0585, 0.9427], ["Ba", 0.3958, 0.7137, 0.7586], ["O", 0.2699, 0.2183, 0.2526], ["Ba", 0.2826, 0.0696, 0.0541], ["O", 0.2121, 0.4083, 0.1688], ["Ba", 0.4064, 0.0925, 0.327], ["Ba", 0.0597, 0.8557, 0.205], ["Ba", 0.6047, 0.971, 0.5459], ["Al", 0.1275, 0.575, 0.8493], ["O", 0.0566, 0.6824, 0.8785], ["O", 0.4012, 0.0093, 0.5028], ["O", 0.1062, 0.806, 0.3873], ["O", 0.9381, 0.6851, 0.2987], ["Al", 0.88, 0.5968, 0.2107], ["Ba", 0.0533, 0.7511, 0.6857], ["O", 0.7387, 0.9359, 0.4023], ["Ba", 0.5866, 0.0643, 0.0942], ["Ba", 0.4283, 0.8157, 0.1437], ["Ba", 0.8757, 0.2518, 0.5792]]}, "run_times": ["r²SCAN and HSE06 on the channel's crystal in our DFT code (8 atoms): 8 s on 16 vCPUs (Intel Xeon).", "melt and quench of the insulator on the channel with PET-MAD, 10 runs (264 atoms): 744 to 1,580 s each on 16 vCPUs (AMD EPYC, Intel Xeon).", "r²SCAN relaxation of the stack in our DFT code, 10 runs (360 atoms): 208 to 429 s each on 16 vCPUs (AMD EPYC, Intel Xeon).", "melt, quench and vibrations of the glass with PET-MAD, on its energy's gradient, 6 runs (105 atoms): 3,170 to 4,143 s each on 4 vCPUs (AMD EPYC).", "r²SCAN relaxation of the glass in our DFT code, 6 runs (105 atoms): 241 to 567 s each on 16 vCPUs (AMD EPYC).", "levels of the glass in our DFT code, once with HSE06 and twice with dielectric-dependent PBE0, 6 runs (105 atoms): 281 to 592 s each on 16 vCPUs (AMD EPYC, Intel Xeon)."]}